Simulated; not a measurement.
{"formula": "Cs2NpBr6", "space_group": "Fm-3m", "property": "relaxed structure and formation energy", "method": {"name": "r²SCAN+rVV10", "program": "dft", "known_error": "On compounds of Pa to Cm in our tests, with or without rVV10, it missed over 50 measured formation enthalpies by 0.07 to 0.08 eV per atom and 147 volumes by 2.2% on average."}, "notes": ["The values with spin–orbit coupling rest on a further run, with no atom moved and the spins started along c. All the others leave it out. With Pa to Cm we haven't tested the coupling's effect on the formation energy, which can differ much between functionals.", "The hull is built from a list of measured and predicted phases of these elements, in the same method. Most of those were relaxed by a learned potential and then loosely by DFT, which in a few left the potential's cell as it was.", "In our tests the cohesive energies of Th to Cm missed by up to 1 eV per atom.", "The formation energy is relative to bcc Cs, α-Np and solid Br₂.", "A partly filled 5f shell has several states in r²SCAN, and a calculation can end in one that is up to 0.1 eV per atom above the lowest, with another gap and another ranking of the magnetic orders. An order of the 5f electrons can distort a crystal far more here than it really does: in our tests it strained a cubic one by 3.5%.", "The moments on neptunium are the spins alone, without the orbital moment, which opposes the spin and is usually as large or larger. The real moments on neptunium, and their order, may be quite different, or they may vanish.", "Neptunium has no stable isotope, so this crystal is radioactive.", "Its gap is called direct or indirect in the zone of the magnetic cell, which is twice as large as the crystal's primitive cell and folds its bands. r²SCAN puts the filled 5f levels of neptunium too high and the empty ones too low, so the real gap may be much wider than r²SCAN's, as it was by 1.5 to 2 eV in our tests of three dioxides.", "With spin–orbit coupling a gap in r²SCAN+rVV10 is usually too narrow, so it needn't be nearer the real one than the gap without.", "r²SCAN+rVV10 can choose the wrong magnetic order, or give one to a crystal that really has none."], "structure": {"cell": {"a": 10.974}, "sites": [["Cs", "8c", 0.25, 0.25, 0.25], ["Np", "4a", 0, 0, 0], ["Br", "24e", 0.2512, 0, 0]], "relaxed_in": "r²SCAN+rVV10", "before_relaxation": {"source": "a calculated one from the Materials Project", "space_group": "I4/mmm", "cell": {"a": 7.85, "c": 11.324}, "sites": [["Cs", "4d", 0, 0.5, 0.25], ["Np", "2a", 0, 0, 0], ["Br", "4e", 0, 0, 0.2465], ["Br", "8h", 0.2472, 0.2472, 0]]}}, "values": {"formation_energy_eV_per_atom": -1.94, "energy_above_hull_meV_per_atom": 0, "cohesive_energy_eV_per_atom": 3.65, "band_gap_eV": 1.73, "gap_is_direct": true, "least_direct_gap_eV": 1.73, "density_g_per_cm3": 4.94, "volume_Å3_per_atom": 36.71, "magnetic_order": "antiferromagnetic", "kind_of_order_is_decided_in_this_method": true, "net_moment_μB_per_formula_unit": 0.0, "formation_energy_with_spin_orbit_eV_per_atom": -1.936, "band_gap_with_spin_orbit_eV": 1.55, "dimensions_of_bonding": 3, "is_polar": false, "nearest_neighbours_Å": {"Np–Br": 2.76, "Cs–Br": 3.88}, "neighbours": {"Cs": "12 Br at 3.88 Å [CsBr₁₂ cuboctahedron]", "Np": "6 Br at 2.76 Å [NpBr₆ octahedron]", "Br": "1 Np at 2.76 Å and 4 Cs at 3.88 Å"}, "lowest_mixture_of_other_formulas": [{"formula": "Cs2NpBr5", "space_group": "Pnma", "share_of_atoms": 0.667, "formation_energy_eV_per_atom": -2.046, "structure_is_by_analogy": true}, {"formula": "CsNpBr6", "space_group": "R-3m", "share_of_atoms": 0.222, "formation_energy_eV_per_atom": -1.544, "structure_is_from": "OQMD"}, {"formula": "CsBr3", "space_group": "Pnma", "share_of_atoms": 0.111, "formation_energy_eV_per_atom": -1.102, "structure_is_from": "the Materials Project"}], "energy_above_that_mixture_meV_per_atom": -111}, "measured": ["Measured at an unlisted temperature: a = 11.082 Å (Magette and Fuger, Inorganic and Nuclear Chemistry Letters 13, 529, 1977; COD 4344507). The relaxed volume is 2.9% smaller. Only the cell is compared, since that entry's coordinates are uncertain.", "Measured: formation enthalpy -1682 kJ/mol, or -1.937 eV/atom (298.15 K, selected value of the NEA critical review).", "Measured: formation enthalpy -1682 kJ/mol (298.15 K, selected value of the NEA critical review)."], "notes_on_the_results": {"notes": ["DFT reaches this structure both by itself and after a learned potential has taken the relaxation's first steps. No distortion of lower symmetry was looked for, except any that an order of spins or orbitals brings, so the crystal may be unstable against one.", "The crystal's relaxation began in space group I4/mmm with 9 atoms in the primitive cell, and ended within 0.03 Å of the higher symmetry of space group Fm-3m.", "No other structure of this formula was found to lie lower.", "The relaxed crystal is itself among the listed phases, and the Materials Project or the COD lists a sample in its space group.", "The spins lie 7.8 Å or more apart and hardly couple, so they would be paramagnetic at all but the lowest temperatures.", "Spin–orbit coupling's changes are from two runs, with it and without it. The run without it is a repeat from larger moments, since a first one ended in another state. The run without it has the ground state's energy to within 3 meV per atom, and no repeat with it ended clearly lower, though a few starts can't rule out a lower state."]}, "run_times": {"relaxation_and_ground_state": ["r²SCAN+rVV10 single point, 7 runs: from 8 s (9 atoms, 3×3×3 k-mesh, light settings) to 45 s (9 atoms, 3×3×3 k-mesh, spin-polarised) on 4 vCPUs, summing to 3.2 min.", "r²SCAN+rVV10 single point, 2 runs (18 atoms, 32 k-points, spin-polarised, light settings): 13 to 15 s each on 16 vCPUs (AMD EPYC).", "r²SCAN+rVV10 relaxation, 2 runs (9 atoms, spin-polarised): 72 s (16 k-points, 4 steps) and 3.1 min (3×3×3 k-mesh, 10 steps) on 4 vCPUs (AMD EPYC).", "r²SCAN+rVV10 relaxation, 4 runs (spin-polarised): from 19 s (9 atoms, 128 k-points, 2 steps) to 76 s (18 atoms, 18 k-points, 7 steps) on 16 vCPUs, summing to 2.6 min.", "r²SCAN+rVV10 single point with band energies, 2 runs (18 atoms, 64 k-points, spin-polarised): 27 s (bands at 16 k-points) and 33 s (bands at 29 k-points) on 16 vCPUs (AMD EPYC).", "r²SCAN+rVV10+SOC single point with band energies, 3 runs (18 atoms, 8 k-points): from 2.2 min to 7.9 min (both of those: bands at 12 k-points) on 16 vCPUs, summing to 16 min.", "r²SCAN+rVV10+SOC single point with band energies (18 atoms, 8 k-points, bands at 12 k-points): 11 min on 4 vCPUs (Intel Xeon).", "Together these used 6.7 vCPU-hours."]}}